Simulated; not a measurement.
{"formula": "Ag2Te3S", "space_group": "Cc", "property": "surface energy and work function", "of": {"face": "(1 3 -2)", "terminations": ["TeS2, with Ag4Te5 at 0.33 Å beneath it as cut", "Ag4Te5, with TeS2 at 0.33 Å beneath it as cut"]}, "method": {"name": "r²SCAN+rVV10 on a slab", "program": "dft", "known_error": "In our r²SCAN tests, work functions were 0.2 eV too low on average and up to 0.7 (37 faces of 16 crystals), and five elements' mean surface energies within 21% of measurement; compounds' are untested."}, "notes": ["The surface stress is rough: in our test on one face of a metal, it went from 0.8 to 1.9 N/m with the mesh and the thickness.", "The cut breaks 5.6 Ag–Te (2.74 to 3.11 Å), 0.9 Ag–S (2.50 Å), 0.9 Te–S (2.42 Å) and 0.9 Te–Te (2.85 Å) bonds per nm², besides 0.9 Ag–S (3.23 Å) and 0.9 Te–Te (3.39 Å) contacts, for the two new faces together.", "The slab's two sides differ, so its energy and stress are their means, and any pair of numbers is in the order of the terminations.", "The slab is bare and stoichiometric. A learned potential (PET-OMat) chose its cut and starting positions, from which r²SCAN+rVV10 relaxed it, with its middle held. A reconstruction may have been missed, and no other thickness was tried.", "The values leave out spin–orbit coupling.", "The remaining notes are on the crystal's structure and ground state.", "r²SCAN+rVV10 puts Cu's and Ag's filled d levels too high, so such a compound's gap is typically 0.6 to 1.1 eV too narrow, and can close."], "caution": "Some of these results are doubtful; see the notes after them.", "values": {"mean_surface_energy_J_per_m2": 0.44, "work_function_eV": [5.2, 4.85], "mean_tensile_surface_stress_averaged_over_directions_N_per_m": 0.4, "outer_atoms_move_out_from_slab_middle_A": [{"S": {"least": -0.43, "greatest": -0.2}, "Te": 0.09}, {"Ag": {"least": -0.41, "greatest": -0.11}, "Te": {"least": -0.14, "greatest": 0.68}}]}, "structure": {"cell": {"a": 7.32, "b": 12.256, "c": 8.227, "beta": 122.02}, "sites": [["Ag", "4a", 0, 0.0078, 0], ["Ag", "4a", -0.0483, 0.34, 0.4839], ["Te", "4a", 0.4309, 0.3541, 0.2042], ["Te", "4a", 0.4284, 0.3169, 0.723], ["Te", "4a", 0.4632, 0.1508, 0.4978], ["S", "4a", 0.4258, 0.0025, 0.1638]], "relaxed_in": "r²SCAN+rVV10", "starting_structure": "a calculated one from the Open Quantum Materials Database", "slab": {"atoms": 48, "thickness_A": 11.6, "surface_cell": {"a": 9.31, "b": 12.57, "gamma": 67.3}}}, "ground_state": {"method": "r²SCAN+rVV10", "program": "dft", "energy_above_hull_meV_per_atom": 50, "magnetic_order": "none"}, "notes_on_the_results": {"notes": ["Relaxing forms new Ag–Ag bonds of 2.96 Å.", "It moves Ag atoms by up to 1.5 Å, so the values are of a face that has rearranged, and may no longer end as it was cut.", "Another cut of this face gives 0.46 J/m², as the mean of its two sides.", "The remaining notes are on the crystal's structure and ground state.", "The crystal's relaxation moved far from the starting structure."]}, "run_times": {"this_property": ["The learned potential PET-OMat, first guess at the structure, which DFT may not use (12 atoms): 12 s on 4 vCPUs (Intel Xeon).", "The learned potential PET-OMat, screening and relaxations of candidate slabs, 3 runs (at most 128 atoms): from 1.9 min (1 face) to 14 min (17 faces) on 16 vCPUs (AMD EPYC), summing to 20 min.", "r²SCAN+rVV10 relaxation in a fixed cell, 6 runs (cell with vacuum): from 2.6 min (48 atoms, 15 k-points, 9 steps) to 32 min (96 atoms, 9 k-points, 22 steps) on 16 vCPUs (Intel Xeon), summing to 68 min.", "r²SCAN+rVV10 single point, 11 runs: from 69 s (12 atoms, 640 k-points) to 16 min (96 atoms, 20 k-points, cell with vacuum) on 16 vCPUs (Intel Xeon), summing to 50 min.", "r²SCAN+rVV10 single point with band energies (48 atoms, 30 k-points, bands at 14 k-points, cell with vacuum): 7.2 min on 16 vCPUs (Intel Xeon).", "Together these used 39 vCPU-hours.", "These runs were for 6 cuts of its faces together."]}}